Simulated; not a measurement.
{"material": "amorphous SiO₂/largely crystalline HfO₂ with an oxide layer of 75% Sm and 25% Zr", "family": "dipole layers between amorphous silica and largely crystalline hafnia", "design": {"dopant": "Zr", "codopant": "Sm", "share": 75}, "added_cations_1e14_per_cm2": {"Sm": 5.44, "Zr": 1.81}, "method": "Learned potentials made this structure. NEP89 quenched the two films, and PET-MAD relaxed them, and then, with every mass set to 25 u, melted the middle of the stack at 5000 K, held it at 3200 K for 4.5 ps, cooled it to 1400 K in 9 ps and then to 100 K, and relaxed it. r²SCAN in our DFT code at 500 eV (PAW, Γ point, dipole correction) then relaxed it for up to 12 steps, towards 0.12 eV/Å. Atoms tagged 0 stayed where the potentials put them, and those tagged 2 moved as one body. The undoped stacks' and crystalline oxides' values were calculated beforehand in our DFT code, with the same PAW files. A threshold shift is the vacuum step of a blank, which is the same stack with a layer of HfO₂, less this stack's. The learned potential is poor for open 4f shells, so it melted Y in place of Sm, and only the DFT relaxation tells the two apart. There Sm is trivalent, with its 4f electrons held in the core, so their levels are left out of the gap.", "check_against_measurements": "This method missed its check: for six elements, differences between mean shifts were 0.32 V off, where 0.25 was allowed and predicting no change gives 0.44. That supports a large change's direction, and not its size. The other quantities are unchecked. No measured shift was compared for Sm. No measured shift was compared for Zr.", "limits": "There is no silicon channel, gate metal or fixed charge, and the layer was put at the interface by hand. The potentials have no explicit long-range electrostatics. PET-MAD's energies favour large dipoles more than r²SCAN's do, so it probably exaggerates differences between layers. The slab's free faces can set its gap. The melt's height is fixed by an assumed volume for each oxide, which the added thickness mostly repeats.", "note": "This is one small glass. Its step scatters from glass to glass by 0.6 to 1.2 V, depending on the layer, so only the mean of many is a prediction. A state's shares are as our DFT code divides it among the atoms, and another division would give other shares.", "caution": "Some of these results are doubtful; see the notes after them.", "zero_of_the_shifts": "The blank only adds HfO₂ to HfO₂, which should shift nothing, yet its vacuum step lies 0.26 ± 0.05 V from that of the stack with no layer, for an unknown cause. So the zero of these shifts is unsure by about that much, and those from the blank were mostly more negative than the measured ones.", "threshold_shift_of_all_cells_V": {"mean": -0.406, "standard_error": 0.067, "cells": 128, "mean_from_the_stack_with_no_layer": -0.142}, "r2SCAN": {"vacuum_step_hafnia_less_silica_eV": -1.132, "slab_gap_eV": 3.952, "highest_filled_state_shares": {"O": 0.95, "Si": 0.0, "Hf": 0.02, "Zr": 0.0, "Sm": 0.03}, "lowest_empty_state_shares": {"O": 0.4, "Si": 0.0, "Hf": 0.6, "Zr": 0.0, "Sm": 0.0}, "threshold_shift_V": -0.457, "largest_force_left_eV_per_angstrom": 0.078, "dopants": {"Sm": {"effective_coordination_number": 5.47, "oxygen_bond_angstrom": 2.31, "share_of_its_oxygens_on_Si": 0.28, "share_of_its_oxygens_on_Hf": 0.69}, "Zr": {"effective_coordination_number": 3.86, "oxygen_bond_angstrom": 2.005, "share_of_its_oxygens_on_Si": 0.22, "share_of_its_oxygens_on_Hf": 0.67}}, "Si_O_Si_bridges": 46, "oxygens_on_one_Si": 5, "O_O_bonds": 0}, "structure_from_the_learned_potentials": {"cell_angstrom": [10.5, 10.5, 29.0], "elements": "O Si O O Si O O O O O O O Si Si O O Si Si O O Si O O O O O O Si Si O Si Si O Si Si Si O Si O O O Si Si O O O O O Si Si O O Si Si O O O O O O Si O O O O Si O O O O Si O O O O Hf O O Hf O O O O O O O Hf O O O O O O Hf O O O O Hf O O O Hf Hf O O Hf Hf O O O O O O O O Hf O Hf O Hf Hf O Hf O Hf O Hf O Hf Hf O Hf O O Hf O Hf Hf O O Hf O Hf O O O O O Zr O Sm Sm O Sm O O Sm O Sm O Sm Zr O O", "tags": "111010100010011100000100100111111011000101011111000100100001010010110010122222112211112221212122112212111122211111121222122221212111212122211211111111111111111111111", "positions_angstrom": [[2.154, 5.574, 9.768], [8.867, 0.845, 10.745], [8.38, 7.19, 11.685], [10.174, 3.996, 5.045], [6.247, 1.653, 11.506], [6.128, 1.006, 5.523], [5.715, 1.748, 9.989], [4.032, 7.667, 8.146], [0.287, 7.834, 7.361], [8.171, 8.088, 7.71], [5.794, 0.208, 12.069], [9.475, 1.37, 5.436], [5.433, 10.312, 6.417], [2.987, 4.233, 9.355], [9.831, 8.459, 9.708], [10.309, 1.553, 10.56], [9.619, 8.668, 8.111], [2.504, 10.096, 6.679], [2.319, 4.42, 5.423], [2.261, 8.677, 5.877], [0.765, 8.012, 5.816], [6.771, 7.031, 9.686], [1.303, 0.606, 6.306], [10.314, 9.224, 5.206], [6.772, 6.738, 13.89], [5.412, 8.695, 6.1], [7.575, 3.194, 5.347], [3.18, 6.105, 13.52], [4.9, 9.374, 11.722], [4.236, 4.187, 10.426], [6.827, 6.848, 11.272], [0.521, 3.046, 10.519], [10.089, 4.061, 9.636], [4.936, 7.294, 6.842], [5.037, 4.374, 11.833], [1.88, 6.782, 10.797], [6.409, 2.52, 7.649], [6.594, 1.3, 8.71], [6.242, 6.45, 7.289], [1.969, 2.993, 9.701], [8.523, 5.543, 8.269], [9.69, 8.258, 11.379], [10.264, 0.127, 6.09], [8.047, 0.902, 9.324], [1.749, 5.515, 14.088], [3.903, 9.219, 12.93], [6.307, 5.353, 11.554], [6.005, 8.156, 11.82], [9.132, 2.937, 5.753], [0.816, 5.0, 5.677], [6.099, 10.469, 7.9], [2.158, 8.137, 10.02], [6.217, 2.586, 6.024], [9.75, 4.507, 8.143], [2.872, 6.76, 12.062], [9.269, 3.171, 7.358], [0.504, 5.069, 7.275], [4.152, 6.164, 5.966], [0.719, 6.55, 5.113], [4.369, 9.424, 10.201], [3.755, 4.588, 6.196], [4.208, 4.905, 13.095], [2.544, 9.824, 8.271], [3.454, 4.271, 7.76], [3.586, 7.032, 14.778], [7.463, 6.754, 8.282], [5.617, 2.894, 12.355], [0.572, 3.673, 11.976], [3.888, 0.28, 6.276], [4.923, 3.544, 5.698], [3.337, 8.747, 9.145], [9.679, 10.195, 7.553], [9.784, 10.388, 16.155], [2.791, 2.448, 21.935], [0.065, 2.439, 22.13], [4.195, 7.689, 22.425], [2.823, 0.691, 23.886], [8.075, 0.691, 23.886], [10.429, 4.347, 18.54], [3.853, 9.696, 18.139], [0.059, 5.936, 22.134], [8.069, 4.19, 23.901], [1.609, 3.898, 19.557], [6.811, 4.053, 19.308], [6.607, 1.2, 16.944], [1.963, 9.5, 15.229], [9.442, 4.186, 22.425], [2.819, 4.188, 23.896], [0.384, 0.684, 23.945], [7.858, 1.74, 11.708], [2.782, 5.934, 21.938], [3.61, 4.239, 15.994], [8.032, 5.934, 21.94], [7.703, 5.858, 19.743], [8.042, 2.45, 21.94], [0.066, 9.434, 22.126], [6.584, 7.526, 19.865], [3.615, 7.709, 20.157], [1.533, 2.439, 23.517], [8.072, 7.687, 23.891], [8.896, 9.252, 18.189], [5.63, 7.694, 23.955], [3.922, 9.406, 14.92], [7.539, 9.769, 16.441], [4.059, 0.674, 20.323], [9.185, 4.257, 20.349], [4.195, 4.19, 22.425], [6.784, 2.442, 23.522], [5.311, 9.439, 22.133], [4.399, 0.774, 15.009], [9.194, 0.592, 20.251], [9.023, 5.878, 18.207], [0.926, 6.244, 19.195], [4.029, 4.279, 20.319], [6.48, 9.468, 18.272], [0.38, 7.687, 23.95], [7.455, 5.88, 15.455], [5.635, 0.69, 23.948], [9.447, 7.685, 22.422], [5.628, 4.19, 23.954], [7.756, 9.328, 19.869], [4.201, 0.692, 22.421], [2.82, 7.687, 23.892], [6.779, 5.939, 23.525], [5.316, 2.443, 22.132], [8.019, 2.471, 19.837], [5.308, 5.942, 22.139], [2.693, 9.63, 19.757], [2.789, 9.438, 21.937], [2.764, 5.817, 19.815], [10.231, 7.608, 18.348], [9.139, 7.692, 20.263], [1.532, 9.434, 23.517], [6.454, 6.177, 17.356], [8.041, 9.437, 21.938], [2.991, 2.483, 19.81], [0.378, 4.186, 23.951], [9.452, 0.686, 22.42], [6.782, 9.439, 23.519], [6.7, 0.922, 19.823], [8.401, 8.116, 15.556], [1.528, 5.934, 23.522], [9.421, 2.552, 18.36], [5.291, 0.681, 18.4], [1.728, 0.998, 19.308], [0.821, 4.45, 16.829], [9.114, 5.205, 14.713], [9.986, 8.439, 13.121], [0.995, 9.057, 18.938], [2.308, 5.557, 16.188], [7.366, 0.078, 14.596], [10.336, 5.347, 13.071], [5.252, 4.301, 17.41], [0.56, 7.433, 16.508], [6.136, 1.917, 14.899], [5.622, 8.838, 15.971], [3.564, 6.035, 17.955], [10.377, 0.51, 18.286], [0.351, 6.911, 11.361], [5.133, 7.756, 18.036], [8.925, 9.86, 11.452], [7.643, 8.676, 13.527], [0.124, 8.89, 15.174], [6.516, 4.04, 15.63], [4.271, 2.418, 18.266]]}, "structure_after_r2SCAN": {"cell_angstrom": [10.5, 10.5, 29.0], "elements": "O Si O O Si O O O O O O O Si Si O O Si Si O O Si O O O O O O Si Si O Si Si O Si Si Si O Si O O O Si Si O O O O O Si Si O O Si Si O O O O O O Si O O O O Si O O O O Si O O O O Hf O O Hf O O O O O O O Hf O O O O O O Hf O O O O Hf O O O Hf Hf O O Hf Hf O O O O O O O O Hf O Hf O Hf Hf O Hf O Hf O Hf O Hf Hf O Hf O O Hf O Hf Hf O O Hf O Hf O O O O O Zr O Sm Sm O Sm O O Sm O Sm O Sm Zr O O", "tags": "111010100010011100000100100111111011000101011111000100100001010010110010122222112211112221212122112212111122211111121222122221212111212122211211111111111111111111111", "positions_angstrom": [[2.144, 5.585, 9.748], [8.877, 0.861, 10.708], [8.408, 7.189, 11.641], [10.174, 3.996, 5.045], [6.27, 1.64, 11.483], [6.128, 1.006, 5.523], [5.707, 1.74, 9.982], [4.032, 7.667, 8.146], [0.287, 7.834, 7.361], [8.171, 8.088, 7.71], [5.9, 0.15, 12.017], [9.475, 1.37, 5.436], [5.433, 10.312, 6.417], [2.98, 4.243, 9.345], [9.852, 8.488, 9.7], [10.325, 1.539, 10.509], [9.619, 8.668, 8.111], [2.504, 10.096, 6.679], [2.319, 4.42, 5.423], [2.261, 8.677, 5.877], [0.765, 8.012, 5.816], [6.786, 6.969, 9.706], [1.303, 0.606, 6.306], [10.314, 9.224, 5.206], [6.864, 6.8, 13.77], [5.412, 8.695, 6.1], [7.575, 3.194, 5.347], [3.183, 6.114, 13.483], [4.909, 9.375, 11.649], [4.243, 4.202, 10.397], [6.839, 6.813, 11.311], [0.53, 3.035, 10.51], [10.093, 4.062, 9.638], [4.936, 7.294, 6.842], [5.026, 4.361, 11.809], [1.901, 6.799, 10.779], [6.409, 2.52, 7.649], [6.594, 1.3, 8.71], [6.242, 6.45, 7.289], [1.974, 3.001, 9.695], [8.523, 5.543, 8.269], [9.703, 8.27, 11.358], [10.264, 0.127, 6.09], [8.052, 0.911, 9.296], [1.718, 5.591, 14.029], [3.877, 9.307, 12.833], [6.335, 5.297, 11.569], [5.946, 8.114, 11.765], [9.132, 2.937, 5.753], [0.816, 5.0, 5.677], [6.099, 10.469, 7.9], [2.19, 8.161, 10.028], [6.217, 2.586, 6.024], [9.75, 4.507, 8.143], [2.932, 6.755, 12.011], [9.269, 3.171, 7.358], [0.504, 5.069, 7.275], [4.152, 6.164, 5.966], [0.719, 6.55, 5.113], [4.409, 9.472, 10.13], [3.755, 4.588, 6.196], [4.183, 4.873, 13.073], [2.544, 9.824, 8.271], [3.454, 4.271, 7.76], [3.603, 7.08, 14.705], [7.463, 6.754, 8.282], [5.589, 2.864, 12.323], [0.56, 3.62, 11.981], [3.888, 0.28, 6.276], [4.923, 3.544, 5.698], [3.352, 8.76, 9.131], [9.679, 10.195, 7.553], [9.737, 10.481, 16.014], [2.727, 2.654, 21.903], [0.001, 2.646, 22.097], [4.131, 7.896, 22.393], [2.759, 0.897, 23.854], [8.01, 0.898, 23.854], [10.372, 4.551, 18.516], [3.776, 9.922, 18.119], [-0.005, 6.143, 22.102], [8.005, 4.397, 23.868], [1.533, 4.09, 19.573], [6.755, 4.236, 19.342], [6.506, 1.413, 16.934], [1.936, 9.509, 15.18], [9.378, 4.393, 22.393], [2.755, 4.395, 23.863], [0.32, 0.891, 23.912], [7.877, 1.781, 11.663], [2.718, 6.14, 21.906], [3.57, 4.336, 15.892], [7.968, 6.14, 21.907], [7.645, 6.066, 19.675], [7.977, 2.656, 21.907], [0.001, 9.641, 22.094], [6.543, 7.747, 19.876], [3.542, 7.89, 20.108], [1.468, 2.645, 23.485], [8.007, 7.894, 23.858], [8.844, 9.456, 18.135], [5.566, 7.9, 23.923], [3.877, 9.488, 14.827], [7.472, 9.944, 16.398], [4.02, 0.871, 20.303], [9.134, 4.466, 20.313], [4.131, 4.397, 22.392], [6.719, 2.649, 23.49], [5.247, 9.645, 22.101], [4.265, 0.858, 14.911], [9.149, 0.802, 20.209], [8.992, 6.07, 18.154], [0.85, 6.43, 19.183], [3.97, 4.471, 20.277], [6.431, 9.677, 18.234], [0.316, 7.894, 23.918], [7.467, 6.088, 15.466], [5.571, 0.897, 23.915], [9.383, 7.892, 22.39], [5.564, 4.397, 23.921], [7.716, 9.548, 19.832], [4.136, 0.899, 22.389], [2.755, 7.894, 23.86], [6.715, 6.146, 23.493], [5.252, 2.65, 22.1], [7.972, 2.668, 19.819], [5.244, 6.148, 22.106], [2.625, 9.833, 19.737], [2.725, 9.644, 21.904], [2.677, 5.989, 19.792], [10.184, 7.805, 18.324], [9.092, 7.897, 20.214], [1.467, 9.641, 23.485], [6.509, 6.349, 17.447], [7.977, 9.644, 21.905], [2.918, 2.674, 19.801], [0.313, 4.392, 23.919], [9.388, 0.893, 22.387], [6.717, 9.646, 23.487], [6.66, 1.11, 19.816], [8.318, 8.267, 15.532], [1.463, 6.141, 23.489], [9.326, 2.789, 18.307], [5.229, 0.868, 18.41], [1.669, 1.178, 19.348], [0.825, 4.51, 16.834], [9.136, 5.352, 14.867], [9.99, 8.492, 13.075], [0.965, 9.238, 18.875], [2.261, 5.635, 16.136], [7.31, 0.304, 14.591], [10.21, 5.357, 13.039], [5.216, 4.44, 17.428], [0.488, 7.539, 16.487], [5.993, 2.14, 14.835], [5.591, 8.972, 15.89], [3.462, 6.138, 17.903], [10.355, 0.748, 18.14], [0.381, 6.95, 11.344], [5.04, 7.92, 18.052], [8.902, 9.878, 11.415], [7.58, 8.897, 13.428], [0.081, 8.948, 15.11], [6.501, 4.284, 15.601], [4.142, 2.552, 18.23]]}, "notes_on_the_results": {"known_limit": "Where our DFT code holds a lanthanide's 4f shell in the core, it uses pslibrary's PAW files with an added f projector. That projector was set by agreement with VASP, so a repeat in VASP isn't wholly independent. "}, "run_times": ["melt and quench of 2 cells with the learned potential PET-MAD, 64 runs (165 atoms): 2,221 to 6,675 s each on 4 vCPUs (AMD EPYC, Intel Xeon).", "r²SCAN relaxation in our DFT code, 128 runs (165 atoms): 161 to 1,222 s each on 16 vCPUs (AMD EPYC, Intel Xeon).", "HSE06 single point in our DFT code, 4 runs (165 atoms): 526 to 1,057 s each on 16 vCPUs (AMD EPYC, Intel Xeon)."]}